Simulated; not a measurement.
{"formula": "VFe2Zn", "space_group": "P4/mmm", "property": "magnetocrystalline anisotropy and orbital moments", "method": {"name": "r²SCAN with spin–orbit coupling, in the projected form, by second variation, summed by tetrahedra", "program": "dft", "known_error": "On 20 ferromagnetic metals in our tests, given their measured structures and orders, it had the measured easy direction for 16 and the anisotropy constant within a factor of two for 10, but another order can reverse its sign. r²SCAN has no unique form for spins that can tilt. On 60 random magnets with small cells, in the DFT code but with smearing, older PAW data and coarser k-meshes, the spin–orbit part in its multicollinear form, which we trust less, differed from the projected form's by a median of 21%, and had the other sign for 6. In the projected form, second variation came within 10% of self-consistent runs for 56 of the 58 of those that had both."}, "notes": ["In the calculated order, spins are opposed in all of the Fe–V pairs at 2.51 Å and in none of the Fe–Fe pairs at 2.62 Å. The real crystal's pattern can be another.", "The anisotropy is for 0 K, and includes the dipolar energy. We haven't tested the orbital moments against measurements.", "The remaining notes are on the crystal's structure and ground state.", "r²SCAN puts the magnetic metals Cr, Fe and Co too low in energy beside many of their compounds, so one that has been made can seem unstable, most of all where that element is among its competing phases.", "r²SCAN can give a metal moments that are too large, or that the real one lacks, and can choose the wrong order."], "values": {"anisotropy_constant_MJ_per_m3": -1.27, "anisotropy_energy_meV_per_magnetic_atom": -0.13, "easy_plane_at_right_angles_to": "c", "direction_is_clear_of_the_k_point_error": true, "orbital_moments_μB": {"spins along c": {"V": -0.017, "Fe": 0.055}, "spins along a": {"V": -0.026, "Fe": 0.069}}}, "structure": {"cell": {"a": 3.028, "c": 5.442}, "sites": [["V", "1a", 0, 0, 0], ["Fe", "2h", 0.5, 0.5, 0.2408], ["Zn", "1b", 0, 0, 0.5]], "relaxed_in": "r²SCAN", "starting_structure": "a calculated one from the Alexandria database"}, "ground_state": {"method": "r²SCAN", "program": "dft", "energy_above_hull_meV_per_atom": 121, "magnetic_order": "antiferromagnetic"}, "notes_on_the_results": {"notes": ["Spin–orbit coupling is added to the collinear state by second variation. In r²SCAN the spin moments within atomic spheres are V ±1.40, Fe ±2.42 μB. The magnetic atoms are taken to be those of V and Fe.", "The spins lie in the plane at right angles to c. Along c they cost 0.132 meV per magnetic atom more, so K = −1.27 MJ/m³, to within about 0.09 from the k-points and how they are summed.", "In meV per magnetic atom, the energy along a less that along c is made of −0.099 from spin–orbit coupling in second variation with smearing, −0.019 from removing the smearing and −0.014 from the dipolar fields between the atoms (without a sample's shape). Half the change in each element's spin–orbit energy is V +0.001, Fe −0.092, Zn −0.005. That splits what two elements cause together equally between them, and would add up to the first part if second order were exact.", "Orbital moments are means over a site's atoms, projected on orthogonalised (Löwdin) atomic orbitals, in second variation, and positive where parallel to the atom's spin.", "The dipolar part is summed over the spin density of the run without spin–orbit coupling. It leaves out each atom's field on itself, taking an atom to be all the points that lie nearest to it. With touching spheres as the atoms, it would be −0.012 meV per magnetic atom, in place of −0.014.", "In its projected form, r²SCAN sees the spin density only along the direction that is being tested, so a tilt of the spins away from that direction has no exchange field.", "The finest k-mesh has 11,664 points. The directions' energies are summed on it by tetrahedra, which have no smearing but converge more slowly with the k-mesh. The density, the spin and orbital moments and the elements' shares have a Gaussian smearing of 0.1 eV. The PAW data and the cutoff, of 561 eV, are the defaults of the DFT code."]}, "run_times": {"this_property": ["r²SCAN single point (8 atoms, 432 k-points, spin-polarised): 14 s on 4 vCPUs (Intel Xeon).", "NumPy and SciPy, dipolar sum over the spin density: 3 s on 4 vCPUs (Intel Xeon).", "r²SCAN single point with force-theorem magnetic anisotropy, continued from the converged state, 2 runs (8 atoms, 432 k-points, spin-polarised): 2.7 min (3,456-point k-mesh for the non-self-consistent bands) and 5.5 min (11,664-point k-mesh for the non-self-consistent bands) on 4 vCPUs (Intel Xeon).", "Together these used 34 vCPU-minutes."]}}